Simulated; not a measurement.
{"material": "amorphous SiO₂/largely crystalline HfO₂ with an oxide layer of Sm", "family": "dipole layers between amorphous silica and largely crystalline hafnia", "design": {"dopant": "Sm", "codopant": null, "share": 50}, "added_cations_1e14_per_cm2": {"Sm": 7.26}, "method": "Learned potentials made this structure. NEP89 quenched the two films, and PET-MAD relaxed them, and then, with every mass set to 25 u, melted the middle of the stack at 5000 K, held it at 3200 K for 4.5 ps, cooled it to 1400 K in 9 ps and then to 100 K, and relaxed it. r²SCAN in our DFT code at 500 eV (PAW, Γ point, dipole correction) then relaxed it for up to 12 steps, towards 0.12 eV/Å. Atoms tagged 0 stayed where the potentials put them, and those tagged 2 moved as one body. The undoped stacks' and crystalline oxides' values were calculated beforehand in our DFT code, with the same PAW files. A threshold shift is the vacuum step of a blank, which is the same stack with a layer of HfO₂, less this stack's. The learned potential is poor for open 4f shells, so it melted Y in place of Sm, and only the DFT relaxation tells the two apart. There Sm is trivalent, with its 4f electrons held in the core, so their levels are left out of the gap.", "check_against_measurements": "This method missed its check: for six elements, differences between mean shifts were 0.32 V off, where 0.25 was allowed and predicting no change gives 0.44. That supports a large change's direction, and not its size. The other quantities are unchecked. No measured shift was compared for Sm.", "limits": "There is no silicon channel, gate metal or fixed charge, and the layer was put at the interface by hand. The potentials have no explicit long-range electrostatics. PET-MAD's energies favour large dipoles more than r²SCAN's do, so it probably exaggerates differences between layers. The slab's free faces can set its gap. The melt's height is fixed by an assumed volume for each oxide, which the added thickness mostly repeats.", "note": "This is one small glass. Its step scatters from glass to glass by 0.6 to 1.2 V, depending on the layer, so only the mean of many is a prediction. A state's shares are as our DFT code divides it among the atoms, and another division would give other shares.", "caution": "Some of these results are doubtful; see the notes after them.", "zero_of_the_shifts": "The blank only adds HfO₂ to HfO₂, which should shift nothing, yet its vacuum step lies 0.26 ± 0.05 V from that of the stack with no layer, for an unknown cause. So the zero of these shifts is unsure by about that much, and those from the blank were mostly more negative than the measured ones.", "threshold_shift_of_all_cells_V": {"mean": -0.612, "standard_error": 0.08, "cells": 127, "mean_from_the_stack_with_no_layer": -0.344}, "r2SCAN": {"vacuum_step_hafnia_less_silica_eV": -1.74, "slab_gap_eV": 4.33, "highest_filled_state_shares": {"O": 0.95, "Si": 0.01, "Hf": 0.03, "Sm": 0.0}, "lowest_empty_state_shares": {"O": 0.39, "Si": 0.0, "Hf": 0.61, "Sm": 0.01}, "threshold_shift_V": 0.122, "largest_force_left_eV_per_angstrom": 0.786, "dopants": {"Sm": {"effective_coordination_number": 5.16, "oxygen_bond_angstrom": 2.323, "share_of_its_oxygens_on_Si": 0.5, "share_of_its_oxygens_on_Hf": 0.62}}, "Si_O_Si_bridges": 40, "oxygens_on_one_Si": 16, "O_O_bonds": 0}, "structure_from_the_learned_potentials": {"cell_angstrom": [10.5, 10.5, 29.0], "elements": "O O O O Si O Si O O O O O Si O O Si Si Si O Si Si O O O Si O Si O O Si O O O Si O O O O O Si Si O O Si O O O O O Si Si O O O O O O Si Si O Si O O O Si Si O O Si O O Si O O Hf Hf O O O O O O O O O Hf Hf O Hf O Hf Hf Hf Hf O O Hf O Hf O O O O O O O O Hf Hf O Hf Hf Hf O O O Hf O O O O O O Hf O Hf O O O O O O Hf Hf O O O Hf O O O O Hf Hf Sm O O Sm O O O Sm Sm O O Sm O O Sm O O O Sm Sm", "tags": "10110000110111101011100100001110110111110001000101110100000011100101001011211212112221121211122221221211121222221122222121121111121221211112221211111111111111111111", "positions_angstrom": [[5.344, 9.96, 12.0], [8.443, 6.073, 7.679], [6.145, 4.55, 12.035], [6.919, 1.403, 10.903], [9.724, 2.888, 8.161], [2.887, 0.908, 7.865], [4.263, 3.494, 6.833], [10.034, 6.24, 5.669], [0.996, 4.263, 11.72], [1.988, 2.101, 12.656], [4.219, 4.968, 6.166], [0.936, 9.169, 9.942], [3.43, 1.824, 9.126], [4.744, 6.114, 10.298], [3.967, 1.047, 14.09], [7.697, 0.242, 5.69], [2.18, 3.236, 11.437], [8.454, 5.959, 6.046], [9.438, 0.823, 11.714], [2.25, 8.594, 10.718], [4.689, 5.192, 11.609], [3.634, 6.554, 8.028], [2.22, 6.694, 5.863], [1.395, 1.728, 15.024], [1.938, 1.7, 6.779], [7.77, 4.581, 5.456], [6.352, 8.117, 5.95], [4.83, 7.526, 5.806], [7.796, 5.03, 10.088], [5.805, 0.226, 10.66], [8.497, 3.18, 11.852], [3.028, 2.708, 6.077], [8.922, 8.895, 8.898], [9.03, 5.61, 9.144], [8.655, 2.882, 6.973], [9.087, 2.021, 9.391], [9.814, 6.631, 10.088], [2.41, 8.934, 12.267], [2.215, 2.3, 10.116], [8.484, 1.795, 10.883], [7.491, 9.409, 8.333], [9.236, 10.458, 5.247], [0.541, 7.594, 7.764], [2.688, 2.137, 14.143], [6.641, 9.567, 5.218], [3.904, 3.24, 8.425], [10.012, 4.357, 8.795], [6.543, 9.753, 9.589], [6.643, 8.289, 7.533], [3.598, 6.985, 9.561], [7.764, 4.654, 11.67], [6.378, 0.387, 15.185], [7.672, 0.173, 7.324], [1.998, 0.593, 17.924], [0.144, 10.117, 7.532], [0.609, 8.67, 5.363], [5.844, 3.1, 6.662], [0.024, 8.908, 8.612], [0.727, 7.261, 6.164], [7.322, 1.73, 5.138], [5.258, 7.135, 16.55], [2.198, 6.885, 10.515], [3.62, 8.617, 9.775], [1.306, 0.767, 5.606], [0.179, 10.134, 5.901], [5.168, 1.46, 15.205], [0.671, 2.4, 7.579], [8.581, 5.653, 12.653], [3.73, 6.478, 6.43], [7.495, 7.1, 5.404], [4.546, 1.02, 9.948], [7.357, 3.101, 6.044], [4.17, 7.574, 17.74], [4.484, 10.4, 18.43], [7.405, 7.107, 23.434], [1.099, 3.638, 19.753], [4.297, 1.606, 16.516], [8.552, 1.858, 23.862], [8.699, 8.549, 16.296], [8.879, 3.609, 22.049], [2.714, 9.217, 15.558], [6.769, 5.258, 14.871], [3.302, 5.354, 23.859], [0.905, 3.605, 21.856], [0.866, 8.857, 23.814], [1.227, 0.292, 19.861], [8.253, 0.088, 15.952], [8.554, 8.856, 23.862], [6.23, 3.795, 19.711], [6.153, 3.61, 21.849], [2.932, 9.206, 17.578], [3.783, 1.877, 18.445], [0.943, 7.355, 19.541], [7.405, 3.607, 23.435], [3.308, 8.861, 23.858], [6.112, 8.859, 23.803], [4.744, 8.86, 22.328], [3.254, 3.588, 14.478], [9.996, 8.858, 22.34], [3.307, 1.858, 23.858], [10.331, 3.682, 18.187], [3.624, 3.607, 22.041], [5.395, 1.819, 20.025], [10.432, 7.151, 14.095], [10.212, 9.16, 20.053], [3.628, 7.108, 22.049], [9.918, 0.07, 17.406], [4.744, 1.859, 22.328], [7.408, 0.106, 23.435], [0.863, 1.859, 23.816], [9.996, 1.858, 22.341], [2.158, 3.606, 23.439], [6.086, 10.33, 19.596], [7.446, 8.669, 19.719], [8.877, 7.111, 22.044], [6.108, 5.358, 23.806], [2.158, 7.107, 23.439], [6.154, 7.106, 21.847], [0.907, 7.11, 21.855], [4.873, 5.421, 20.071], [3.628, 0.11, 22.042], [2.002, 5.633, 19.471], [5.826, 2.899, 14.826], [2.162, 0.107, 23.44], [2.513, 1.889, 20.127], [6.138, 7.099, 19.681], [4.959, 3.591, 18.193], [10.408, 1.842, 20.15], [7.647, 3.496, 18.35], [0.86, 5.362, 23.807], [4.411, 5.752, 16.078], [8.55, 5.36, 23.858], [4.741, 5.357, 22.33], [4.914, 4.761, 14.416], [6.112, 1.86, 23.802], [5.013, 8.73, 20.266], [10.188, 5.19, 20.255], [8.984, 5.149, 18.565], [7.381, 10.471, 17.96], [8.88, 0.107, 22.049], [0.906, 0.106, 21.859], [6.155, 0.107, 21.849], [8.932, 9.014, 18.399], [9.992, 5.361, 22.334], [10.12, 1.628, 13.497], [3.659, 3.946, 11.5], [2.327, 3.337, 18.006], [0.52, 8.722, 15.421], [4.325, 6.031, 12.958], [6.464, 6.758, 17.593], [8.96, 2.064, 15.598], [0.456, 1.982, 16.973], [4.198, 9.188, 13.646], [9.68, 10.28, 14.523], [2.24, 8.961, 19.642], [0.199, 6.236, 11.971], [7.43, 5.516, 19.893], [9.597, 7.098, 18.594], [8.406, 6.667, 14.913], [8.886, 5.278, 16.498], [5.502, 8.031, 15.257], [1.252, 8.005, 17.527], [3.552, 5.216, 18.092], [7.509, 3.626, 16.168]]}, "structure_after_r2SCAN": {"cell_angstrom": [10.5, 10.5, 29.0], "elements": "O O O O Si O Si O O O O O Si O O Si Si Si O Si Si O O O Si O Si O O Si O O O Si O O O O O Si Si O O Si O O O O O Si Si O O O O O O Si Si O Si O O O Si Si O O Si O O Si O O Hf Hf O O O O O O O O O Hf Hf O Hf O Hf Hf Hf Hf O O Hf O Hf O O O O O O O O Hf Hf O Hf Hf Hf O O O Hf O O O O O O Hf O Hf O O O O O O Hf Hf O O O Hf O O O O Hf Hf Sm O O Sm O O O Sm Sm O O Sm O O Sm O O O Sm Sm", "tags": "10110000110111101011100100001110110111110001000101110100000011100101001011211212112221121211122221221211121222221122222121121111121221211112221211111111111111111111", "positions_angstrom": [[5.438, 9.892, 11.903], [8.443, 6.073, 7.679], [6.175, 4.607, 11.979], [6.916, 1.436, 10.867], [9.724, 2.888, 8.161], [2.887, 0.908, 7.865], [4.263, 3.494, 6.833], [10.034, 6.24, 5.669], [1.019, 3.88, 11.962], [2.56, 1.937, 12.526], [4.219, 4.968, 6.166], [0.938, 9.144, 9.952], [3.45, 1.817, 9.101], [4.886, 6.286, 10.224], [4.377, 0.8, 14.046], [7.697, 0.242, 5.69], [2.355, 3.157, 11.451], [8.454, 5.959, 6.046], [9.44, 0.804, 11.66], [2.254, 8.583, 10.726], [4.757, 5.353, 11.506], [3.634, 6.554, 8.028], [2.22, 6.694, 5.863], [1.864, 1.505, 14.871], [1.938, 1.7, 6.779], [7.77, 4.581, 5.456], [6.352, 8.117, 5.95], [4.83, 7.526, 5.806], [7.766, 5.055, 10.014], [5.831, 0.246, 10.618], [8.524, 3.202, 11.751], [3.028, 2.708, 6.077], [8.921, 8.894, 8.896], [9.036, 5.62, 9.118], [8.655, 2.882, 6.973], [9.088, 2.001, 9.362], [9.85, 6.624, 10.04], [2.447, 8.816, 12.287], [2.254, 2.331, 10.081], [8.488, 1.791, 10.854], [7.491, 9.409, 8.333], [9.236, 10.458, 5.247], [0.541, 7.594, 7.764], [3.171, 1.923, 14.044], [6.641, 9.567, 5.218], [3.904, 3.24, 8.425], [10.012, 4.357, 8.795], [6.539, 9.767, 9.556], [6.643, 8.289, 7.533], [3.656, 7.069, 9.514], [7.819, 4.661, 11.58], [6.992, 0.165, 14.643], [7.672, 0.173, 7.324], [2.751, 0.412, 17.583], [0.144, 10.117, 7.532], [0.609, 8.67, 5.363], [5.844, 3.1, 6.662], [0.024, 8.908, 8.612], [0.727, 7.261, 6.164], [7.322, 1.73, 5.138], [6.002, 6.888, 16.212], [2.285, 6.861, 10.47], [3.605, 8.684, 9.758], [1.306, 0.767, 5.606], [0.179, 10.134, 5.901], [5.821, 1.283, 14.716], [0.671, 2.4, 7.579], [8.659, 5.662, 12.519], [3.73, 6.478, 6.43], [7.495, 7.1, 5.404], [4.557, 1.035, 9.943], [7.357, 3.101, 6.044], [5.201, 7.534, 17.548], [5.14, 10.272, 18.061], [7.971, 7.011, 23.073], [1.753, 3.536, 19.446], [5.504, 1.632, 16.277], [9.119, 1.762, 23.501], [9.193, 8.411, 16.061], [9.445, 3.513, 21.688], [3.345, 8.908, 15.431], [7.058, 4.998, 14.764], [3.869, 5.258, 23.498], [1.471, 3.509, 21.495], [1.432, 8.761, 23.453], [1.928, 0.177, 19.518], [8.718, -0.132, 15.615], [9.12, 8.76, 23.501], [6.817, 3.748, 19.398], [6.72, 3.514, 21.488], [3.633, 8.926, 17.428], [4.462, 1.775, 18.048], [1.527, 7.064, 19.273], [7.972, 3.512, 23.074], [3.875, 8.765, 23.497], [6.679, 8.763, 23.442], [5.311, 8.764, 21.968], [3.724, 3.38, 14.434], [10.563, 8.762, 21.979], [3.874, 1.762, 23.497], [11.038, 3.771, 17.866], [4.19, 3.512, 21.68], [5.971, 1.74, 19.637], [10.794, 6.94, 13.959], [10.803, 8.927, 19.763], [4.195, 7.012, 21.688], [10.715, -0.34, 17.113], [5.31, 1.764, 21.967], [7.974, 0.01, 23.074], [1.43, 1.763, 23.456], [10.562, 1.763, 21.98], [2.724, 3.51, 23.078], [6.698, 10.238, 19.256], [7.984, 8.54, 19.34], [9.444, 7.015, 21.682], [6.674, 5.263, 23.445], [2.724, 7.012, 23.078], [6.721, 7.01, 21.486], [1.473, 7.015, 21.494], [5.446, 5.359, 19.751], [4.194, 0.014, 21.681], [2.693, 5.375, 19.494], [6.335, 2.686, 14.085], [2.729, 0.011, 23.079], [3.168, 1.75, 19.806], [6.645, 6.994, 19.277], [5.622, 3.636, 17.801], [11.045, 1.687, 19.615], [8.352, 3.27, 18.253], [1.427, 5.266, 23.446], [4.843, 5.802, 15.681], [9.117, 5.264, 23.497], [5.308, 5.261, 21.97], [5.316, 4.57, 14.077], [6.678, 1.765, 23.441], [5.582, 8.665, 19.927], [10.773, 5.202, 19.899], [9.533, 5.043, 18.181], [8.06, 10.432, 17.648], [9.447, 0.012, 21.688], [1.473, 0.011, 21.498], [6.722, 0.011, 21.488], [9.539, 8.858, 18.126], [10.558, 5.265, 21.973], [10.498, 1.658, 13.302], [3.655, 4.171, 11.401], [2.954, 3.169, 17.694], [1.055, 8.592, 15.166], [4.516, 6.186, 12.886], [7.222, 6.363, 17.177], [9.389, 1.836, 15.455], [0.882, 1.816, 16.839], [4.573, 8.7, 13.485], [10.194, 10.135, 14.238], [2.791, 8.804, 19.331], [0.393, 6.063, 11.89], [8.007, 5.465, 19.543], [10.319, 6.982, 18.056], [8.698, 6.52, 14.79], [9.303, 4.882, 16.173], [6.383, 7.801, 14.958], [2.443, 7.169, 17.38], [3.975, 5.218, 17.721], [7.694, 3.3, 16.081]]}, "notes_on_the_results": {"known_limit": "Where our DFT code holds a lanthanide's 4f shell in the core, it uses pslibrary's PAW files with an added f projector. That projector was set by agreement with VASP, so a repeat in VASP isn't wholly independent. "}, "run_times": ["melt and quench of 2 cells with the learned potential PET-MAD, 64 runs (164 atoms): 2,172 to 5,386 s each on 4 vCPUs (AMD EPYC, Intel Xeon).", "r²SCAN relaxation in our DFT code, 128 runs (164 atoms): 154 to 1,190 s each on 16 vCPUs (AMD EPYC, Intel Xeon).", "HSE06 single point in our DFT code, 4 runs (164 atoms): 457 to 624 s each on 16 vCPUs (AMD EPYC)."]}